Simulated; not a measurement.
{"material": "Cmce Ga(001) on Fm-3m Co₂MnSi(111)", "family": "joints between two conductors", "design": {"substrate": "Co2MnSi", "film": "Ga", "fit": 1}, "method": "One abrupt interface between two stoichiometric slabs in vacuum, at 0 K, with the film strained to the substrate. Indices are on the axes of each space group's standard setting. Each crystal was relaxed beforehand in r²SCAN+rVV10 in VASP. The learned potential PET-MAD ranked its faces and endings, and with D3 chose the arrangement, and but for magnetic metals and some other magnets set the film's thinning and inner displacements and each slab's far face, which DFT holds as they are. r²SCAN+rVV10 in our DFT code (PAW, 480 eV, dipole correction) relaxed up to 6 Å on each side of the interface, and the same atoms of each slab alone, for up to three pairs of endings. The values are those of the pair with the highest work of separation less the cost of its two cuts, which is the potential's less what the bare slabs gain in DFT.", "check_against_measurements": {"summary": "The works were compared with published values for 30 pairs. The 6 pairs of solid elements, whose values rest on estimated surface energies, were 0.27 J/m² off (root mean square), but the 24 of a metal on a carbide, nitride or boride, mostly measured as liquid drops and then raised by 28% (the median by which the solid metals' calculated surface energies exceed their liquids' measured surface tensions), were 1.3 J/m² too high on average, and their differences hardly beat predicting none (1.15 against 1.26 J/m²). The work functions of 41 faces, nearly all of elements, were 0.31 eV off, and 0.11 eV too low on average. Works between other compounds, and the distance, are unchecked. About a fifth of the library was added after this comparison: most of its magnets, ordered alloys and semimetals, every crystal of over 24 atoms, and those with Pr, Nd or a noble gas.", "properties": {"work of separation": {"bar": "missed, with an error in a change of 1.18 J/m², against a bar of 0.45 and 1.44 for predicting no change", "least_change_taken_as_resolved": "1.45 J/m²"}, "contact potential": {"bar": "missed, with an error in a change of 0.41 eV, against a bar of 0.30 and 0.82 for predicting no change", "least_change_taken_as_resolved": "0.45 eV"}}}, "warnings": ["Nothing tests how far the two crystals would react in time, or whether this interface could be grown. Other faces, endings or oxygen contents can give very different values."], "caution": "Some of these results are doubtful; see the notes after them.", "substrate": {"formula": "Co2MnSi", "space_group": "Fm-3m", "lattice_lengths_A": [5.573, 5.573, 5.573], "face": "(111)", "cells_in_the_ending": 1, "outer_planes_before_relaxing": "Co, Mn at 0.8 Å, Co at 1.6 Å, Si at 2.4 Å", "on_the_relaxed_bare_face": "each element's outermost atom lies at a depth of 0.0 Å for Co, 0.8 Å for Mn and 2.3 Å for Si", "bare_work_function_eV": 3.93}, "film": {"formula": "Ga", "space_group": "Cmce", "lattice_lengths_A": [4.465, 7.564, 4.483], "face": "(001)", "cells_in_the_ending": 1, "outer_planes_before_relaxing": "Ga, Ga at 0.8 Å, Ga at 2.2 Å, Ga at 3.0 Å", "note": "The lattice lengths are the unstrained crystal's, and the bare levels the strained film's.", "bare_work_function_eV": 4.31}, "fit": "3 cells of Ga(001) on 4 of Co₂MnSi(111), with [310] along [10-1], in 53.8 Å² and 100 atoms; the film is strained by +4.2% and +1.9% in the plane and −1.8% along its normal", "values": {"work_of_separation_J_per_m2": 4.12, "shortest_distance_across_A": 2.3, "contact_potential_eV": 0.38}, "standard_errors": {}, "definitions": {"work_of_separation_J_per_m2": "The energy to part the interface into two relaxed slabs, with the film still strained.", "shortest_distance_across_A": "The shortest distance between an atom of the substrate and one of the film.", "contact_potential_eV": "The film's work function less the substrate's, on the bare faces that join."}, "search": ["the learned potential PET-MAD, with D3's dispersion, relaxed 48 placings of 3 pairs of endings, and has a work of separation of 4.13 J/m² for this one", "Co₂MnSi ends, before relaxing and in one cell of its face, in Co, Mn at 0.8 Å, Co at 1.6 Å, Si at 2.4 Å", "Ga ends, before relaxing and in one cell of its face, in Ga, Ga at 0.8 Å, Ga at 2.2 Å, Ga at 3.0 Å", "the potential has no spin, and was given Ni in place of Co", "in the search, ferromagnetic Co₂MnSi kept its bulk's structure throughout"], "other_endings": ["in the same DFT with Co₂MnSi ending in Mn, Co at 0.8 Å, Si at 1.6 Å, Co at 2.4 Å, which ranks 1.30 J/m² behind: contact potential +0.17 eV and work of separation 2.74 J/m², with a bare work function of 4.14 eV for Co₂MnSi and Ga–Mn nearest across (its joined cell's furthest atom, of Ga, moved 2.18 Å; less sure, for a rearranged joined cell and an unsettled relaxation)"], "bonding": "shortest distance across 2.30 Å (Ga–Co, the film's atom first); contacts within 1.17 times their covalent radii and 0.7 Å of both atoms' shortest: Ga–Co 40.9 per nm² at 2.30–2.83 Å, Ga–Mn 24.2 per nm² at 2.64–2.89 Å", "structure": {"cell_A": [[7.881, 0.0, 0.0], [-3.941, 6.826, 0.0], [0.0, 0.0, 38.4]], "symbols": "Si Co Mn Co Si Co Mn Co Si Co Mn Co Si Co Mn Co Si Co Mn Co Si Co Mn Co Si Co Mn Co Si Co Mn Co Si Co Mn Co Si Co Mn Co Si Co Mn Co Si Co Mn Co Si Co Mn Co Si Co Mn Co Si Co Mn Co Si Co Mn Co Ga Ga Ga Ga Ga Ga Ga Ga Ga Ga Ga Ga Ga Ga Ga Ga Ga Ga Ga Ga Ga Ga Ga Ga Ga Ga Ga Ga Ga Ga Ga Ga Ga Ga Ga Ga", "substrate_atoms": 64, "positions_from_the_learned_potential_A": [[1.97, 1.14, 7.15], [0.0, 2.28, 7.96], [0.0, 0.0, 8.76], [1.97, 1.14, 9.57], [0.0, 2.28, 10.37], [0.0, 0.0, 11.18], [1.97, 1.14, 11.98], [0.0, 2.28, 12.78], [0.0, 0.0, 13.59], [1.97, 1.14, 14.39], [-0.0, 2.28, 15.2], [0.0, 0.0, 16.0], [1.97, 1.14, 16.81], [-0.0, 2.28, 17.61], [0.0, 0.0, 18.42], [1.97, 1.14, 19.22], [-0.0, 4.55, 7.15], [-1.97, 5.69, 7.96], [-1.97, 3.41, 8.76], [-0.0, 4.55, 9.57], [-1.97, 5.69, 10.37], [-1.97, 3.41, 11.18], [-0.0, 4.55, 11.98], [-1.97, 5.69, 12.78], [-1.97, 3.41, 13.59], [-0.0, 4.55, 14.39], [-1.97, 5.69, 15.2], [-1.97, 3.41, 16.0], [-0.0, 4.55, 16.81], [-1.97, 5.69, 17.61], [-1.97, 3.41, 18.42], [-0.0, 4.55, 19.22], [5.91, 1.14, 7.15], [3.94, 2.28, 7.96], [3.94, 0.0, 8.76], [5.91, 1.14, 9.57], [3.94, 2.28, 10.37], [3.94, 0.0, 11.18], [5.91, 1.14, 11.98], [3.94, 2.28, 12.78], [3.94, 0.0, 13.59], [5.91, 1.14, 14.39], [3.94, 2.28, 15.2], [3.94, 0.0, 16.0], [5.91, 1.14, 16.81], [3.94, 2.28, 17.61], [3.94, 0.0, 18.42], [5.91, 1.14, 19.22], [3.94, 4.55, 7.15], [1.97, 5.69, 7.96], [1.97, 3.41, 8.76], [3.94, 4.55, 9.57], [1.97, 5.69, 10.37], [1.97, 3.41, 11.18], [3.94, 4.55, 11.98], [1.97, 5.69, 12.78], [1.97, 3.41, 13.59], [3.94, 4.55, 14.39], [1.97, 5.69, 15.2], [1.97, 3.41, 16.0], [3.94, 4.55, 16.81], [1.97, 5.69, 17.61], [1.97, 3.41, 18.42], [3.94, 4.55, 19.22], [2.7, 3.84, 31.2], [3.85, 6.15, 31.25], [1.16, 2.72, 29.25], [-0.02, 0.53, 28.77], [2.12, 4.03, 27.13], [3.29, 6.15, 26.48], [1.32, 2.73, 24.99], [0.21, 0.61, 24.19], [2.18, 3.79, 22.91], [2.37, 6.46, 22.58], [-0.04, 2.18, 19.97], [2.06, 5.63, 19.98], [6.64, 1.57, 31.2], [-0.09, 3.87, 31.25], [5.1, 0.44, 29.25], [-0.02, 5.08, 28.77], [6.06, 1.75, 27.13], [-0.65, 3.87, 26.48], [5.26, 0.46, 24.99], [0.18, 5.14, 24.18], [5.82, 2.2, 21.98], [-0.18, 4.08, 21.68], [4.13, 0.13, 21.11], [-2.0, 5.69, 19.97], [-1.24, 6.12, 31.2], [3.85, 1.6, 31.25], [-2.78, 4.99, 29.25], [3.93, 2.81, 28.77], [-1.82, 6.3, 27.13], [3.29, 1.6, 26.48], [-2.62, 5.01, 24.99], [4.32, 2.83, 24.21], [-1.88, 6.12, 22.73], [1.84, 1.64, 21.66], [4.23, 4.53, 21.63], [3.94, 2.37, 19.98]], "relaxed_positions_A": [[1.97, 1.14, 7.15], [0.0, 2.28, 7.96], [0.0, 0.0, 8.76], [1.97, 1.14, 9.57], [0.0, 2.28, 10.37], [0.0, 0.0, 11.18], [1.97, 1.14, 11.98], [0.0, 2.28, 12.78], [0.0, 0.0, 13.59], [1.97, 1.14, 14.4], [0.0, 2.28, 15.19], [0.0, 0.0, 16.01], [1.98, 1.14, 16.81], [0.01, 2.28, 17.58], [-0.0, 0.01, 18.46], [1.99, 1.12, 19.24], [0.0, 4.55, 7.15], [-1.97, 5.69, 7.96], [-1.97, 3.41, 8.76], [0.0, 4.55, 9.57], [-1.97, 5.69, 10.37], [-1.97, 3.41, 11.18], [0.0, 4.55, 11.98], [-1.97, 5.69, 12.78], [-1.97, 3.41, 13.59], [0.0, 4.55, 14.4], [-1.97, 5.69, 15.19], [-1.96, 3.41, 16.01], [0.0, 4.56, 16.83], [-1.97, 5.69, 17.57], [-1.94, 3.41, 18.49], [0.02, 4.6, 19.33], [5.91, 1.14, 7.15], [3.94, 2.28, 7.96], [3.94, 0.0, 8.76], [5.91, 1.14, 9.57], [3.94, 2.28, 10.37], [3.94, 0.0, 11.18], [5.91, 1.14, 11.98], [3.94, 2.28, 12.78], [3.94, 0.0, 13.59], [5.91, 1.14, 14.4], [3.94, 2.28, 15.19], [3.94, 0.0, 16.01], [5.91, 1.14, 16.82], [3.95, 2.28, 17.58], [3.95, -0.0, 18.42], [5.88, 1.13, 19.27], [3.94, 4.55, 7.15], [1.97, 5.69, 7.96], [1.97, 3.41, 8.76], [3.94, 4.55, 9.57], [1.97, 5.69, 10.37], [1.97, 3.41, 11.18], [3.94, 4.55, 11.98], [1.97, 5.69, 12.78], [1.97, 3.41, 13.59], [3.94, 4.55, 14.4], [1.97, 5.69, 15.19], [1.97, 3.42, 16.01], [3.94, 4.55, 16.79], [1.97, 5.7, 17.58], [1.95, 3.41, 18.47], [3.96, 4.55, 19.15], [2.64, 3.6, 31.35], [3.79, 5.91, 31.4], [1.1, 2.47, 29.4], [-0.07, 0.29, 28.92], [2.06, 3.79, 27.28], [3.23, 5.9, 26.63], [1.26, 2.49, 25.14], [0.17, 0.39, 24.34], [2.22, 3.46, 23.05], [2.27, 6.26, 22.78], [0.02, 2.24, 19.98], [2.11, 5.62, 19.99], [6.58, 1.32, 31.35], [-0.15, 3.63, 31.4], [5.04, 0.2, 29.4], [-0.07, 4.84, 28.92], [6.0, 1.51, 27.28], [-0.71, 3.63, 26.63], [5.21, 0.22, 25.14], [0.17, 4.86, 24.32], [5.95, 1.96, 21.71], [-0.04, 4.17, 21.73], [4.1, 0.01, 21.06], [-2.04, 5.67, 19.98], [-1.3, 5.87, 31.35], [3.79, 1.36, 31.4], [-2.84, 4.75, 29.4], [3.87, 2.56, 28.92], [-1.88, 6.06, 27.28], [3.23, 1.35, 26.63], [-2.68, 4.77, 25.14], [4.61, 2.57, 23.96], [-1.95, 5.84, 22.87], [1.83, 1.34, 21.68], [4.09, 4.49, 21.59], [3.9, 2.38, 19.98]], "largest_force_eV_per_A": 0.07}, "notes_on_the_results": {"warnings": ["The joined cell has rearranged, moving an atom of Ga in Ga by 2.5 Å, and another search could end elsewhere.", "The crystals have begun to react or mix, and the values include that. These atoms have lost at least half of their shortest bonds to their own crystal, and are bonded to the other: 1 Ga of Ga (from Ga to Co)."]}, "run_times": ["structure search with the learned potential PET-MAD and D3 (100 atoms): 311 s on 16 vCPUs (AMD EPYC).", "r²SCAN+rVV10 relaxation of a slab in our DFT code, 7 runs (36 to 100 atoms): 39 to 4,040 s each on 16 vCPUs (AMD EPYC).", "r²SCAN+rVV10 single point of a slab in our DFT code, 2 runs (100 atoms): 356 to 953 s each on 60 vCPUs (AMD EPYC).", "r²SCAN+rVV10 single point of a slab in our DFT code, 3 runs (36 to 64 atoms): 45 to 440 s each on 16 vCPUs (AMD EPYC)."]}